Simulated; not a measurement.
{"formula": "K2PdH4", "space_group": "I4/mmm", "property": "orbital make-up of the electronic states", "method": {"name": "r²SCAN, with Löwdin's projections of the states", "program": "our DFT code", "known_error": "In our tests on 61 crystals, our DFT code and VASP agreed within 0.05 eV on a centre and 1 point on a share nine times in ten, but another choice of orbitals often changes a share by 10 to 60% of itself, and typically moves a centre by 0.1 eV, or by 0.3 for an early metal's d and 0.7 for a metal's p."}, "notes": ["Our DFT code projects the states on free atoms' orbitals, made orthogonal by Löwdin's method, and our own script averages over energy, so counts and shares are approximate.", "A shell's centre is the mean energy of the middle 80% of its filled states, over all its element's atoms, and its marks are the means around their 10% and 90% points. Its count includes its share of the bonds, so a formally empty shell has one too.", "Energies are from the valence-band top, and states are counted down to −12 eV, or −17 for K 3p. A shell may have gaps between its marks, so its centre is a mean and needn't be a level. Weight in a distant band can pull a mark far out, and the centre too.", "The shares of the highest filled and the lowest empty state are means over any states that are degenerate with them. Those within 0.3 eV can differ, since a flatter band nearby can outweigh that state.", "The remaining notes are on the crystal's structure and ground state.", "The gap in r²SCAN is typically 20 to 30% too narrow, by our tests."], "caution": "Some of these results are doubtful; see the notes after them.", "structure": {"cell": {"a": 5.833, "c": 7.614}, "sites": [["K", "4d", 0, 0.5, 0.25], ["Pd", "2a", 0, 0, 0], ["H", "8h", 0.1996, 0.1996, 0]], "relaxed_in": "r²SCAN", "starting_structure": "a calculated one from the Materials Project"}, "values": {"filled_shells": {"K 3p": {"electrons_per_atom": 6.0, "centre_eV": -12.6, "lower_mark_eV": -12.7, "upper_mark_eV": -12.5}, "Pd 4d": {"electrons_per_atom": 9.3, "centre_eV": -1.16, "lower_mark_eV": -4.0, "upper_mark_eV": -0.2}, "H 1s": {"electrons_per_atom": 1.3, "centre_eV": -1.73, "lower_mark_eV": -4.1, "upper_mark_eV": -0.6}}, "shares_within_0.3_eV_of_the_valence_band_top_percent": {"Pd 4d": 72, "H 1s": 9, "the rest": 18}, "shares_within_0.3_eV_of_the_conduction_band_bottom_percent": {"H 1s": 22, "Pd 4d": 8, "the rest": 70}, "shares_of_the_highest_filled_state_percent": {"Pd 4d": 72, "H 1s": 8, "the rest": 20}, "shares_of_the_lowest_empty_state_percent": {"the rest": 100}}, "ground_state": {"method": "r²SCAN", "program": "our DFT code", "energy_above_hull_meV_per_atom": 0, "magnetic_order": "none"}, "notes_on_the_results": {"notes": ["The highest energy at which K 3p holds most of the states is −12.40 eV, and the next band begins 7.90 eV above that.", "The rest of the states lies in shells that aren't named, such as most elements' outer s, or in no orbital, as between the atoms. At the conduction-band bottom it is so large that the named shells are a poor description. Most metals' empty p shells aren't projected on, so their neighbours' counts and shares take in part of that weight."]}, "run_times": {"this_property": ["Our DFT code, r²SCAN single point with density of states (7 atoms, 6×6×6 k-mesh, 14×14×14 k-mesh for the density of states): 6 s on 16 vCPUs (AMD EPYC)."]}}